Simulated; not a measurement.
{"formula": "AgInS2", "space_group": "Pna2_1", "property": "point defect", "of": {"defect": "interstitial Ag"}, "method": {"name": "r²SCAN supercell at one k-point, searched from several starting structures in PBEsol, corrected for its size, and set against HSE06's band edges", "program": "VASP 6.6.1, with our DFT code for the band edges and the permittivity, and pydefect 0.10.1 for the correction", "known_error": "This sort of defect wasn't checked systematically, but donors' levels deeper than 0.1 eV were 0.4 eV from measured ones on average, and anion vacancies' 0.6 eV; formation energies were 0.5 eV off for Schottky and Frenkel pairs, nearly all in halides, and a like calculation of neutral oxygen vacancies was 0.8 eV off."}, "notes": ["Charges from +3 to −1 were calculated, in a supercell of 48 atoms whose images lie 9.8 Å apart. There, at one mean-value k-point, away from Γ, VASP relaxed eleven defect structures with PBEsol, and then, with r²SCAN, the best at each charge that the defect held. A relaxation stops, often at its first step in the second functional, once it is predicted to gain under 4 meV more in the first or 8 meV in the second, and that gain is counted. One that runs out of steps may have up to 50 meV left. The size correction (after Kumagai and Oba) uses a static permittivity of 9.1 to 9.7 by axis.", "Where Ag has a partly filled d or f shell, its levels are less sure, since r²SCAN misplaces such a shell.", "Only its likeliest places were calculated, so a lower one may have been missed. Only the nearest neighbours are listed, so longer bonds may be left out.", "The remaining notes are on the crystal's structure and ground state.", "r²SCAN puts Cu's and Ag's filled d levels too high, so such a compound's gap is typically 0.6 to 1.1 eV too narrow, and can close."], "caution": "Some of these results are doubtful; see the notes after them.", "values": {"host_band_gap_eV": 1.6, "stable_charges": [1, 0], "transition_levels": [{"charges": "+1/0", "above_valence_band_eV": 1.58, "below_conduction_band_eV": 0.02, "kind": "shallow donor"}], "formation_energy_with_fermi_level_at_valence_band_top_eV": {"+1": -0.18, "0": 1.4}, "formation_energy_with_fermi_level_in_mid_gap_eV": 0.62, "growth_for_these_energies": {"favours_the_defect": "most", "chemical_potentials_from_elements_at_0_K_eV": {"Ag": 0.0}, "in_equilibrium_with": ["elemental Ag"]}, "opposite_growth": {"chemical_potentials_from_elements_at_0_K_eV": {"Ag": -0.34}, "in_equilibrium_with": ["elemental S", "solid AgIn₅S₈ from the Materials Project"], "adds_to_formation_energy_eV": 0.34}}, "structure": {"cell": {"a": 7.049, "b": 8.297, "c": 6.744}, "sites": [["Ag", "4a", 0.0883, 0.124, 0], ["In", "4a", 0.0771, 0.6258, -0.0046], ["S", "4a", 0.0719, 0.6217, 0.3637], ["S", "4a", 0.0892, 0.1285, 0.3786]], "relaxed_in": "r²SCAN", "starting_structure": "a measured one from the Crystallography Open Database"}, "ground_state": {"method": "r²SCAN", "program": "our DFT code", "energy_above_hull_meV_per_atom": 0, "magnetic_order": "none"}, "notes_on_the_results": {"notes": ["Aligned by the mean electrostatic potential, HSE06's valence-band top lies 0.47 eV below r²SCAN's, and its conduction-band bottom 0.18 eV above r²SCAN's, whose gap is 0.96 eV with the supercell's settings. Unless it is said below, a deep level stays put while those edges move, so its depth changes by that edge's shift.", "The level (+1/0) is shallow: no deeper state of its electron was found by a search that began in PBEsol, and a hydrogen-like model with a calculated band mass of 0.16 free-electron masses binds it by roughly 0.024 eV.", "At a charge of +1, it has 4 S at 2.67 to 3.11 Å, 3 Ag at 2.77 to 3.03 Å and 2 In at 2.99 to 3.24 Å.", "With the Fermi level at the valence-band top, the formation energy is 4.17 eV at a charge of −1. By these runs that charge is never stable, and in a larger cell the defect may not keep it.", "With the Fermi level less than 0.18 eV above the valence-band top its energy is below zero, so it would form until it had pushed the Fermi level back.", "Another form of this crystal is 1 meV per atom lower, so this one may be unstable to a distortion that this supercell can't hold."]}, "run_times": {"this_property": ["Our DFT code, r²SCAN single point (16 atoms, 36 k-points): 14 s on 4 vCPUs (AMD EPYC).", "Our DFT code, HSE06 single point (16 atoms, 54 k-points): 3.7 min on 16 vCPUs (AMD EPYC).", "Our DFT code, r²SCAN single point with band energies (16 atoms, 54 k-points, bands at 4 k-points): 22 s on 4 vCPUs (AMD EPYC).", "Our DFT code, r²SCAN DFPT Γ-point phonons, permittivity and Born charges with their ground state (16 atoms, 72 k-points, 294-point k-mesh for the density and further k-points of its own for the field's response): 3.9 min on 16 vCPUs (AMD EPYC).", "pydefect, finite-size charge corrections, 14 runs: 2 to 3 s each on 4 vCPUs (AMD EPYC), summing to 30 s.", "Its runs, timed or not, include those on the perfect crystal, and any on an element, but not those behind its hull of competing phases."]}}